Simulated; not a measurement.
{"formula": "Tm2S3", "space_group": "Ia-3", "property": "the gap and the moments in a hybrid functional", "method": {"name": "a hybrid functional, starting from the crystal as relaxed in r²SCAN", "program": "dft", "settings": {"hybrid": "r2SCAN0"}, "run_in": "r²SCAN0", "as_run": ["The DFT code calculated the crystal as relaxed in r²SCAN, with no atom moved, in r²SCAN0, which has 25% exact exchange at every range, with the rest of exchange and correlation from r²SCAN."], "in_general": "Bands and any moments are made self-consistent in the hybrid from the ground state's magnetic order, with atoms held and without spin–orbit coupling. The less a crystal screens, the more exact exchange it needs. In our tests against 125 nonmagnetic solids' measured gaps, HSE06 was mostly nearer where PBE0 gave under 5 eV, which averaged 0.5 too wide. PBE0 was nearer above. Beyond 6.5 eV both fell short. The DFT code gives the levels and the moments, and our own scripts find the band edges among them.", "caveats": ["The 4f electrons of Tm are held in the core, so these bands lack their levels, some of which may really lie inside a gap.", "Our PAW files hold the 4f electrons of Tm in the core, as those of a trivalent ion, so its 4f moments and levels are left out unless a method treats that shell by name."]}, "notes": ["The DFT code calculated the crystal as relaxed in r²SCAN, with no atom moved, in r²SCAN0, which has 25% exact exchange at every range, with the rest of exchange and correlation from r²SCAN.", "The 4f electrons of Tm are held in the core, so these bands lack their levels, some of which may really lie inside a gap."], "structure": {"cell": {"a": 12.488}, "sites": [["Tm", "8a", 0, 0, 0], ["Tm", "24d", 0.2981, 0, 0.25], ["S", "48e", 0.0892, 0.1434, 0.6335]], "relaxed_in": "r²SCAN", "starting_structure": "a measured one from the Crystallography Open Database"}, "values": {"band_gap_by_r²SCAN0_in_eV": 4.12}, "notes_on_the_results": {"notes": ["Band gap (r²SCAN0): 4.12 eV, direct, at Γ. r²SCAN's own gap is 2.64 eV, and direct."]}, "run_times": {"this_calculation": ["r²SCAN0 single point with band energies (40 atoms, 3×3×3 k-mesh, bands at 3 k-points): 7.6 min on 32 vCPUs (AMD EPYC)."]}}